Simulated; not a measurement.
{"formula": "Sr2Zn4AlSn3", "space_group": "P-4m2", "property": "relaxed structure and formation energy", "method": {"name": "r²SCAN", "program": "dft", "known_error": "On alloys and other crystals with few anions or none in our tests, it missed measured formation enthalpies by 0.05 eV per atom and volumes by 1.5% on average. Its competing phases and elements may have used any of our builds. Put on one zero, their energies agreed within 0.13 meV per atom in nine of ten, but about one magnetic run in fifty ended in another state."}, "notes": ["A learned potential took the relaxation's first steps, and DFT finished it. No distortion of lower symmetry was looked for, except any that an order of spins or orbitals brings, so the crystal may be unstable against one.", "The values with spin–orbit coupling rest on a further run, with no atom moved. All the others leave it out.", "The hull is built from a list of measured and predicted phases of these elements, in the same method. Most of those were relaxed by a learned potential and then loosely by DFT, which in a few left the potential's cell as it was.", "The states at the Fermi level are averaged over about 0.1 eV.", "A label such as Zn1 counts that element's sites, in the structure's order.", "The formation energy is relative to fcc Sr (ferromagnetic in r²SCAN, unlike the real metal; the moments lower that metal by about 8 meV per Sr atom), hcp Zn, fcc Al and grey Sn.", "Our list of phases has no other structure of this formula, so none was compared.", "r²SCAN puts grey tin, the reference for Sn, about 0.1 eV per atom too far below white tin, the metal (against the real difference in Mehl et al., arXiv:2010.07168). So a metal's formation energy can be about 0.1 eV too high for each Sn atom, as our fit to measured intermetallics also finds, with a wide scatter. That changes its energy above the hull only where elemental Sn is a competing phase."], "structure": {"cell": {"a": 4.506, "c": 11.42}, "sites": [["Sr", "2g", 0, 0.5, 0.2486], ["Zn", "1a", 0, 0, 0], ["Zn", "1b", 0.5, 0.5, 0], ["Zn", "2g", 0, 0.5, 0.6335], ["Al", "1c", 0.5, 0.5, 0.5], ["Sn", "1d", 0, 0, 0.5], ["Sn", "2g", 0, 0.5, 0.8648]], "relaxed_in": "r²SCAN", "before_relaxation": {"source": "a calculated one from the Alexandria database", "space_group": "P-4m2", "cell": {"a": 4.541, "c": 11.541}, "sites": [["Sr", "2g", 0, 0.5, 0.2501], ["Zn", "1a", 0, 0, 0], ["Zn", "1b", 0.5, 0.5, 0], ["Zn", "2g", 0, 0.5, 0.633], ["Al", "1c", 0.5, 0.5, 0.5], ["Sn", "1d", 0, 0, 0.5], ["Sn", "2g", 0, 0.5, 0.864]]}}, "values": {"formation_energy_eV_per_atom": -0.387, "energy_above_hull_meV_per_atom": 11, "cohesive_energy_eV_per_atom": 2.67, "band_gap_eV": 0.0, "states_at_fermi_level_per_eV_per_atom": 0.22, "unenhanced_sommerfeld_coefficient_mJ_per_K2_per_mol_of_atoms": 0.52, "density_g_per_cm3": 5.87, "volume_Å3_per_atom": 23.19, "magnetic_order": "none", "formation_energy_with_spin_orbit_eV_per_atom": -0.388, "band_gap_with_spin_orbit_eV": 0.0, "states_at_fermi_level_with_spin_orbit_per_eV_per_atom": 0.22, "dimensions_of_bonding": 3, "is_polar": false, "nearest_neighbours_Å": {"Zn–Sn": 2.64, "Zn–Al": 2.72, "Sr–Sn": 3.44}, "neighbours": {"Sr": "6 Sn (4 at 3.44 and 2 at 3.65 Å), 8 Zn (4 at 3.46 and 4 at 3.62 Å) and 2 Al at 3.65 Å", "Zn1 and Zn2": "4 Sn at 2.73 Å, 4 Zn at 3.19 Å and 4 Sr at 3.62 Å", "Zn3": "3 Sn (1 at 2.64 and 2 at 2.72 Å), 2 Al at 2.72 Å and 4 Sr at 3.46 Å", "Al": "4 Zn at 2.72 Å, 4 Sn at 3.19 Å and 4 Sr at 3.65 Å [distorted cuboctahedron]", "Sn1": "4 Zn at 2.72 Å, 4 Al at 3.19 Å and 4 Sr at 3.65 Å [distorted cuboctahedron]", "Sn2": "5 Zn (1 at 2.64 and 4 at 2.73 Å) and 4 Sr at 3.44 Å"}, "lowest_mixture_of_other_formulas": [{"formula": "SrSn2", "space_group": "P6_3mc", "share_of_atoms": 0.384, "formation_energy_eV_per_atom": -0.604, "structure_is_by_analogy": true}, {"formula": "Sr4Zn51", "space_group": "R-3", "share_of_atoms": 0.384, "formation_energy_eV_per_atom": -0.219, "structure_is_from": "the Materials Project"}, {"formula": "SrZnSn", "space_group": "P6_3/mmc", "share_of_atoms": 0.133, "formation_energy_eV_per_atom": -0.62, "structure_is_from": "the Materials Project"}, {"formula": "Al", "share_of_atoms": 0.1}], "energy_above_that_mixture_meV_per_atom": 11}, "notes_on_the_results": {"notes": ["No lower state came from starting with parallel spins."]}, "run_times": {"relaxation_and_ground_state": ["The learned potential PET-MAD, first guess at the structure, which DFT may not use (10 atoms): 12 s on 4 vCPUs (Intel Xeon).", "r²SCAN single point, 5 runs (10 atoms): from 12 s (128 k-points, light settings) to 24 s (384 k-points) on 4 vCPUs (AMD EPYC), summing to 94 s.", "r²SCAN relaxation, 2 runs (10 atoms): 12 s (192 k-points, 5 steps) and 16 s (384 k-points, 4 steps) on 16 vCPUs (AMD EPYC).", "r²SCAN single point with band energies (10 atoms, 196 k-points, bands at 111 k-points): 16 s on 16 vCPUs (AMD EPYC).", "r²SCAN single point with density of states (10 atoms, 147 k-points, 1,176-point k-mesh for the density of states): 10 s on 16 vCPUs (AMD EPYC).", "r²SCAN+SOC single point with density of states (10 atoms, 147 k-points, 1,176-point k-mesh for the density of states): 36 s on 16 vCPUs (AMD EPYC).", "Together these used 31 vCPU-minutes."]}}